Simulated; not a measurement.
{"formula": "Ba3FeN3", "space_group": "P6_3/m", "property": "altermagnetism and spin splitting", "method": {"name": "r²SCAN", "program": "dft", "known_error": "Its classing of a given order agreed with a second analysis for all 137 antiferromagnets in our tests, so it is as sure as the calculated order and structure."}, "notes": ["These values belong to the calculated collinear order, which may well not be the real one, and another order would have others.", "In the calculated order, spins are opposed in all of the Fe–Fe pairs at 5.44 Å and in none at 5.56 Å. The real crystal's pattern can be another.", "The remaining notes are on the crystal's structure and ground state.", "r²SCAN can choose the wrong magnetic order, or give one to a crystal that really has none."], "caution": "The crystal's structure or ground state is in some doubt; see the notes after the results.", "values": {"is_altermagnet": false, "largest_spin_moment_within_a_sphere_μB": 1.56}, "structure": {"cell": {"a": 8.103, "c": 5.556}, "sites": [["Ba", "6h", 0.3634, 0.0837, 0.25], ["Fe", "2c", "1/3", "2/3", 0.25], ["N", "6h", 0.1294, 0.6823, 0.25]], "relaxed_in": "r²SCAN", "starting_structure": "a calculated one from the Materials Project"}, "ground_state": {"method": "r²SCAN", "program": "dft", "energy_above_hull_meV_per_atom": 0, "magnetic_order": "antiferromagnetic"}, "notes_on_the_results": {"notes": ["It isn't an altermagnet, since an inversion takes one spin's atoms to the other's, which makes the two spins' bands the same at every k-point. None of the orders that were searched is one.", "The remaining notes are on the crystal's structure and ground state.", "Calculated moments can open a gap as narrow as this crystal's in one that is really a metal, as r²SCAN's do in TaSe₂, though a real gap may also be wider."]}}